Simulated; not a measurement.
{"formula": "MgSO4", "space_group": "Pnma", "property": "surface energy and band edges", "of": {"face": "(1 0 0)", "termination": "O, with S at 1.50 Å and 3 O at 1.96 Å beneath it as cut"}, "method": {"name": "r²SCAN on a slab, with HSE06 for the band edges that are marked so", "program": "dft", "known_error": "In our tests on ten faces, ionisation energies were on average 0.4 eV off in HSE06 and 0.8 in r²SCAN, and up to 1.1 and 1.7 too low (MgO), and seven faces' affinities 0.3 and 0.4 eV off on average, and up to 0.9 and 1.2; the surface energy is untested."}, "notes": ["The band edges are the crystal's own, and leave out the face's states in the gap.", "The cut isn't flat, but goes round some atoms.", "The cut breaks 12.6 Mg–O (2.10 Å) bonds per nm², for the two new faces together.", "The slab is bare and stoichiometric. A learned potential (PET-OMat) chose its cut and starting positions, from which r²SCAN relaxed it, with its middle held. A reconstruction may have been missed.", "The remaining notes are on the crystal's structure and ground state.", "The gap in r²SCAN is typically 20 to 30% too narrow, by our tests."], "caution": "Some of these results are doubtful; see the notes after them.", "values": {"surface_energy_J_per_m2": 0.96, "ionisation_energy_eV": 10.43, "electron_affinity_eV": 3.79, "ionisation_energy_hse06_eV": 11.35, "electron_affinity_hse06_eV": 3.51, "gap_at_face_eV": 4.78, "filled_surface_states_above_valence_top_eV": 1.47, "empty_surface_states_below_conduction_bottom_eV": 0.39, "tensile_surface_stress_averaged_over_directions_N_per_m": 0.3, "outer_atoms_move_out_from_slab_middle_A": {"O": -0.02}}, "structure": {"cell": {"a": 8.611, "b": 6.66, "c": 4.756}, "sites": [["Mg", "4a", 0, 0, 0], ["S", "4c", 0.1788, 0.25, 0.476], ["O", "4c", 0.1244, 0.25, 0.7728], ["O", "4c", 0.3529, 0.25, 0.4613], ["O", "8d", 0.1249, 0.0674, 0.3367]], "relaxed_in": "r²SCAN", "starting_structure": "a measured one from the Crystallography Open Database", "slab": {"atoms": 72, "thickness_A": 25.8, "surface_cell": {"a": 4.76, "b": 6.66, "gamma": 90.0}}}, "ground_state": {"method": "r²SCAN", "program": "dft", "energy_above_hull_meV_per_atom": 5, "magnetic_order": "none"}, "notes_on_the_results": {"notes": ["The gap is wider than any in our tests, so the band edges may be off by more than in those.", "Another cut of this face gives 1.02 J/m².", "The remaining notes are on the crystal's structure and ground state.", "The crystal lies 5 meV per atom above another structure of this formula, a measured one (COD 2300128) in space group Cmcm."]}, "run_times": {"this_property": ["The learned potential PET-OMat, first guess at the structure, which DFT may not use (24 atoms): 9 s on 4 vCPUs (Intel Xeon).", "The learned potential PET-OMat, screening and relaxations of candidate slabs, 4 runs: from 2.4 min (at most 128 atoms, 1 face) to 12 min (at most 128 atoms, 12 faces) on 16 vCPUs (AMD EPYC), summing to 23 min.", "r²SCAN relaxation in a fixed cell, 8 runs (cell with vacuum): from 26 s (48 atoms, 8 k-points, 7 steps) to 1.9 min (144 atoms, 4 k-points, 7 steps) on 16 vCPUs (Intel Xeon), summing to 7.4 min.", "r²SCAN single point, 9 runs (cell with vacuum): from 33 s (72 atoms, 10 k-points) to 99 s (144 atoms, 6 k-points) on 16 vCPUs (Intel Xeon), summing to 7.4 min.", "r²SCAN single point, 6 runs: from 18 s (24 atoms, 54 k-points) to 60 s (48 atoms, 6 k-points, cell with vacuum) on 4 vCPUs (Intel Xeon), summing to 3.6 min.", "r²SCAN single point with band energies, 4 runs (cell with vacuum): from 76 s (72 atoms, 10 k-points, bands at 18 k-points) to 4.7 min (144 atoms, 6 k-points, bands at 14 k-points) on 16 vCPUs (Intel Xeon), summing to 9.0 min.", "r²SCAN single point with band energies, 2 runs (24 atoms, bands at 1 k-point): 9 s (24 k-points) and 14 s (32 k-points) on 4 vCPUs (Intel Xeon).", "HSE06 single point with band energies (24 atoms, 24 k-points, bands at 2 k-points): 20 s on 16 vCPUs (AMD EPYC).", "HSE06 single point, 4 runs (cell with vacuum): from 79 s (48 atoms, 6 k-points) to 6.5 min (96 atoms, 4 k-points) on 16 vCPUs (Intel Xeon), summing to 11 min.", "Together these used 16 vCPU-hours.", "These runs were for 4 cuts of its faces together."]}}